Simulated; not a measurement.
{"formula": "C17H11ClO2", "space_group": "P2_1", "property": "band gap under pressure", "method": {"name": "r²SCAN+rVV10, from cells of slightly less and more volume with the shape and atoms relaxed, at 0 K", "program": "dft", "known_error": "In our tests of r²SCAN on nine mostly stiff crystals without moments, the gap's dE/d ln V was on average 1.0 eV from the measured one and its dE/dP 7 meV per GPa, though a soft crystal's error per GPa can be many times that."}, "notes": ["Its molecules, chains or layers are only weakly bound to one another, so the modulus, and any slope per GPa, is rough.", "The remaining notes are on the crystal's structure and ground state.", "In a crystal of molecules, the gap in r²SCAN+rVV10 was typically 35 to 45% narrower than by G₀W₀ in our tests."], "caution": "Some of these results are doubtful; see the notes after them.", "values": {"gap_slope_with_pressure_meV_per_GPa": -71.7, "gap_slope_with_log_volume_eV": 0.8, "least_direct_gap_slope_with_log_volume_eV": 0.66, "hydrostatic_bulk_modulus_GPa": 11.1}, "structure": {"cell": {"a": 8.019, "b": 5.908, "c": 13.503, "beta": 89.76}, "sites": [["C", "2a", 0.027, 0, 0.0864], ["C", "2a", 0.0684, 0.0892, 0.8292], ["C", "2a", 0.0985, 0.6318, 0.1512], ["C", "2a", 0.1073, 0.337, 0.3953], ["C", "2a", 0.1395, 0.4614, 0.8912], ["C", "2a", 0.1464, 0.8364, 0.1086], ["C", "2a", 0.1473, 0.3463, 0.4954], ["C", "2a", 0.153, 0.1515, 0.3363], ["C", "2a", 0.188, 0.2552, 0.8489], ["C", "2a", 0.2349, 0.1637, 0.5321], ["C", "2a", 0.2393, 0.9683, 0.375], ["C", "2a", 0.281, 0.9737, 0.4755], ["C", "2a", 0.3654, 0.2198, 0.8245], ["C", "2a", 0.3685, 0.9331, 0.632], ["C", "2a", 0.367, 0.827, 0.542], ["C", "2a", 0.4277, -0.0182, 0.809], ["C", "2a", 0.4345, 0.8614, 0.725], ["H", "2a", 0.0644, 0.1583, 0.0523], ["H", "2a", 0.0398, 0.477, 0.3626], ["H", "2a", 0.1068, 0.9289, 0.7972], ["H", "2a", 0.112, 0.4882, 0.5417], ["H", "2a", 0.1196, 0.1502, 0.2587], ["H", "2a", 0.192, 0.5056, 0.1685], ["H", "2a", 0.2342, 0.587, 0.9071], ["H", "2a", 0.2771, 0.8686, 0.0937], ["H", "2a", 0.2746, 0.8265, 0.3284], ["H", "2a", 0.4199, 0.663, 0.5265], ["H", "2a", 0.4919, 0.6954, 0.7259], ["O", "2a", 0.289, 0.14, 0.6274], ["O", "2a", 0.4663, 0.3738, 0.8217], ["Cl", "2a", 0.5086, 0.8769, 0.9188]], "relaxed_in": "r²SCAN+rVV10", "starting_structure": "a measured one from the Crystallography Open Database"}, "ground_state": {"method": "r²SCAN+rVV10", "program": "dft", "energy_above_hull_meV_per_atom": 255, "band_gap_eV": 2.33, "magnetic_order": "none"}, "notes_on_the_results": {"notes": ["With 2% less and more volume (steps of 0.02 in ln V), and the shape and atoms relaxed, the pressure changes by +0.24 and −0.20 GPa, which is a bulk modulus of 11.1 GPa. Each 1% of volume changes a by 0.19%, b by 0.37% and c by 0.43%, and the angles too.", "The r²SCAN+rVV10 gap changes by −16 meV when squeezed and by +16 meV when stretched, so dE/d ln V is 0.80 eV and dE/dP is −71.7 meV per GPa.", "The least direct gap changes by −13 meV when squeezed and by +13 meV when stretched, so its dE/d ln V is 0.66 eV and its dE/dP is −59.0 meV per GPa.", "A slope of under 1 eV in the volume is within the method's error, so even its sign is unsure.", "The remaining notes are on the crystal's structure and ground state.", "Its volume ends 8% smaller than in the measured structure from which it began. The calculation leaves out thermal and zero-point expansion."]}, "run_times": {"this_property": ["r²SCAN+rVV10 relaxation in a fixed cell, 9 runs (62 atoms, 60 k-points): from 56 s (1 step) to 3.5 min (9 steps) on 16 vCPUs (Intel Xeon), summing to 20 min.", "r²SCAN+rVV10 single point with band energies, 3 runs (62 atoms, 18 k-points, bands at 36 k-points): 27 to 52 s each on 16 vCPUs (Intel Xeon), summing to 2.1 min.", "Together these used 6.0 vCPU-hours."]}}